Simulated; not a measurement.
{"formula": "CrTeSe", "space_group": "C2/m", "property": "Bader charges", "method": {"name": "r²SCAN+rVV10, with Bader's analysis of the density", "program": "our DFT code", "known_error": "In our tests on over 100 crystals, our DFT code's and VASP's mean charges of an element differed by 0.01 e in the median, and by about 0.3 e at most, in perchlorates, where our DFT code's match a calculation with all the electrons."}, "notes": ["Sites are numbered by element in the order of the structure's list, and are given only where an element's atoms differ by 0.05 e or more.", "A Bader charge is not an oxidation state: in a salt it's usually smaller, and in an alloy it also counts how the atoms share the space.", "Our own script averages the atoms' charges, and gives any maximum of the density on a bond between two like atoms of a non-metal or metalloid to those atoms.", "Electrons between the atoms, as in an electride, count as an atom's unless the density has a maximum there.", "The values leave out spin–orbit coupling.", "The remaining notes are on the crystal's structure and ground state.", "Without a U, r²SCAN+rVV10 can turn an insulating sulfide or selenide with moments into a metal, as r²SCAN did GaV₄S₈ in our tests, though most such metals had no gap in HSE06 either.", "r²SCAN+rVV10 can give a metal moments that are too large, or that the real one lacks, and can choose the wrong order.", "r²SCAN's large moments on Cr made several metals' volumes over 5% too large in our tests."], "structure": {"cell": {"a": 12.725, "b": 3.6, "c": 6.306, "beta": 95.46}, "sites": [["Cr", "2a", 0, 0, 0], ["Cr", "2d", 0, 0.5, 0.5], ["Te", "4i", 0.1334, 0, 0.3583], ["Se", "4i", 0.3914, 0, 0.1483]], "relaxed_in": "r²SCAN+rVV10", "starting_structure": "a calculated one from the Alexandria database"}, "values": {"mean_charges_e": {"Cr": 1.07, "Te": -0.36, "Se": -0.71}, "charges_of_unlike_sites_e": {"Cr1": 1.12, "Cr2": 1.01}, "mean_basin_volumes_Å3": {"Cr": 11.0, "Te": 32.5, "Se": 28.4}}, "ground_state": {"method": "r²SCAN+rVV10", "program": "our DFT code", "energy_above_hull_meV_per_atom": 107, "magnetic_order": "ferromagnetic"}, "notes_on_the_results": {"notes": ["The remaining notes are on the crystal's structure and ground state.", "Another structure of this formula, one from Alexandria in space group P3m1, lies 32 meV per atom below the crystal."]}, "run_times": {"this_property": ["Our DFT code, r²SCAN+rVV10 single point with Bader charges (6 atoms, 640 k-points, spin-polarised): 23 s on 16 vCPUs (AMD EPYC)."]}}